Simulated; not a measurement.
{"formula": "GaAlSb2", "space_group": "I-42d", "property": "point defect", "of": {"defect": "Sb vacancy"}, "method": {"name": "DD-RSH-CAM supercell at one k-point, with the atoms held where r²SCAN+rVV10 left them after a search in PBEsol, and corrected for its size", "program": "Our DFT code for the hybrid's energies, with VASP 6.6.1 for the search and the defect's orbitals, our DFT code for the band gap and the permittivities, and pydefect 0.10.1 for the correction", "known_error": "Seven anion vacancies' levels were 0.2 eV from measured ones on average. Those checks against measurement, and any on this hybrid's levels in the notes, took its energies from VASP, and weren't repeated with our DFT code's, which are used here."}, "notes": ["Charges from +3 to −3 were calculated, in a supercell of 48 atoms whose images lie 11.5 Å apart. There, at one mean-value k-point, away from Γ, VASP relaxed 21 defect structures with PBEsol, and then, with r²SCAN+rVV10, the best at each charge that the defect held. A relaxation stops, often at its first step in the second functional, once it is predicted to gain under 4 meV more in the first or 8 meV in the second, and that gain is counted. One that runs out of steps may have up to 50 meV left. The size correction (after Kumagai and Oba) uses a static permittivity of 13.4 to 13.5 by axis.", "The remaining notes are on the crystal's structure and ground state.", "Without spin–orbit coupling, a narrow gap in r²SCAN+rVV10 of a compound of Sb, Te, Hg or Tl can be too wide as well as too narrow.", "With spin–orbit coupling a gap in r²SCAN+rVV10 is usually too narrow, so it needn't be nearer the real one than the gap without."], "caution": "Some of these results are doubtful; see the notes after them.", "structure": {"cell": {"a": 6.141, "c": 12.228}, "sites": [["Ga", "4a", 0, 0, 0], ["Al", "4b", 0, 0, 0.5], ["Sb", "8d", 0.2476, 0.25, 0.125]], "relaxed_in": "r²SCAN+rVV10", "starting_structure": "a calculated one from the Alexandria database"}, "values": {"host_band_gap_eV": 1.46, "stable_charges": [1, 0, -1, -3], "further_charges_may_be_stable": true, "transition_levels": [{"charges": "+1/0", "above_valence_band_eV": 0.57, "below_conduction_band_eV": 0.89}, {"charges": "0/-1", "above_valence_band_eV": 0.65, "below_conduction_band_eV": 0.82}, {"charges": "-1/-3", "above_valence_band_eV": 0.82, "below_conduction_band_eV": 0.64}]}, "ground_state": {"method": "r²SCAN+rVV10", "program": "our DFT code", "energy_above_hull_meV_per_atom": 3, "magnetic_order": "none"}, "notes_on_the_results": {"notes": ["VASP then ran DD-RSH-CAM on six of the defect's structures and on the perfect cell, with the atoms held. Those are the states that were stable in r²SCAN or might become so, and the hybrid hasn't tested any other charge. The valence-band top is the perfect cell's highest level, moved by r²SCAN's step from its k-point to the true top, and the gap of 1.5 eV is DD-RSH-CAM's by our DFT code. These values leave out spin–orbit coupling, which narrows the ground state's gap by 0.21 eV. DD-RSH-CAM's share of exact exchange falls from 100% at short range to 8% at long range, which is the inverse of the crystal's electronic permittivity, and is half way between at 0.4 Å. Our DFT code then ran each of VASP's DD-RSH-CAM supercells again, with its own PAW files, starting from VASP's spins, and sought no other spin. The hybrid's energies and forces, the potentials for its size corrections and the perfect cell's levels are all our DFT code's. VASP's runs give only the shapes and heights of the defect's orbitals, which decide whether a state counts, and the atoms' shares of the spin.", "As the Fermi level rises through the gap, the defect's charge goes from +1 to 0, then −1, then −3. (+1/0) lies 0.57 eV above the valence-band top and 0.89 eV below the conduction-band bottom. (0/−1) lies 0.65 eV above the valence-band top and 0.82 eV below the conduction-band bottom. (−1/−3) lies 0.82 eV above the valence-band top and 0.64 eV below the conduction-band bottom. It takes more than one electron at once, but there the charge −2 lies 0.03 eV higher, so near that a negative U isn't shown.", "At a charge of +1, its 2 nearest Ga (at first 2.65 Å away) move about 0.45 Å outwards, and its 2 nearest Al (at first 2.66 Å away) move about 0.55 Å inwards. At a charge of 0, with one unpaired electron and 34% of the atoms' spin on one Ga, its 2 nearest Ga (at first 2.65 Å away) move by up to 0.4 Å outwards and 0.4 Å inwards, and its 2 nearest Al (at first 2.66 Å away) move by 0.5 to 0.8 Å inwards. At a charge of −1, its 2 nearest Ga (at first 2.65 Å away) move about 0.5 Å inwards, and its 2 nearest Al (at first 2.66 Å away) move about 0.75 Å inwards. At a charge of −3, one Al atom nearby moves 2.3 Å, into the empty site, and then has 2 Ga at 2.52 Å and 1 Al at 2.59 Å.", "At a charge of −3 it has in effect become Al on Sb's site beside a vacancy of Al. No barrier to that change was calculated, so a plain vacancy may persist, with other levels. Only the nearest neighbours are listed, so longer bonds may be left out.", "The charge 0 is stable by only 0.04 eV, which is within this method's error, so it may not be stable at all."]}, "run_times": {"this_property": ["Our DFT code, r²SCAN DFPT permittivity and Born charges with their ground state (8 atoms, 5×5×5 k-mesh, 9×9×9 k-mesh for the density and further k-points of its own for the field's response): 66 s on 16 vCPUs (AMD EPYC).", "Our DFT code, RPA@r²SCAN dielectric matrix at one q-point with its ground state (8 atoms, 4 k-points, 962 empty bands, 150 eV screening cutoff): 23 s on 16 vCPUs (AMD EPYC).", "Our DFT code, DD-RSH-CAM single point (8 atoms, 75 k-points): 44 s on 16 vCPUs (AMD EPYC).", "Our DFT code, DD-RSH-CAM's screened stand-in single point with band energies (8 atoms, 75 k-points, bands at 5 k-points): 2.0 min on 16 vCPUs (AMD EPYC).", "Our DFT code, r²SCAN single point, 2 runs (8 atoms): 7 s (36 k-points) and 7 s (200 k-points) on 4 vCPUs (AMD EPYC).", "Our DFT code, r²SCAN single point with band energies, 3 runs (8 atoms): from 7 s (75 k-points, bands at 4 k-points) to 10 s (36 k-points, bands at 49 k-points) on 4 vCPUs (AMD EPYC), summing to 25 s.", "Our DFT code, HSE06 single point with band energies (8 atoms, 75 k-points, bands at 5 k-points): 89 s on 16 vCPUs (AMD EPYC).", "Our DFT code, r²SCAN DFPT Γ-point phonons, permittivity and Born charges with their ground state (8 atoms, 5×5×5 k-mesh, 9×9×9 k-mesh for the density and further k-points of its own for the field's response): 80 s on 16 vCPUs (AMD EPYC).", "pydefect, finite-size charge corrections, 34 runs: 2 to 4 s each on 4 vCPUs, summing to 84 s.", "Our DFT code, DD-RSH-CAM single point of a supercell, 7 runs (1 k-point): from 56 s (47 atoms) to 7.5 min (47 atoms, spin-polarised) on 4 vCPUs (Intel Xeon), summing to 25 min.", "Its runs, timed or not, include those on the perfect crystal, and the semilocal search for the defect's structures."]}}